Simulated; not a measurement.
{"formula": "Ca4Al6O13", "space_group": "I-43m", "property": "surface energy and band edges", "of": {"face": "(2 1 1)", "terminations": ["half a plane of O, with O at 0.33 Å and Ca at 0.59 Å beneath it as cut", "half a plane of O, with 2 Al at 0.72 Å beneath it as cut"]}, "method": {"name": "r²SCAN on a slab", "program": "dft"}, "notes": ["The cut leaves half of one plane on each side, and a face that ends in a whole plane can have very different values.", "The cut breaks 5.3 Ca–O (2.26 to 2.34 Å) and 4.2 Al–O (1.75 Å) bonds per nm², for the two new faces together.", "The slab's two sides differ, so its energy and stress are their means, and any pair of numbers is in the order of the terminations.", "The slab is bare and stoichiometric. A learned potential (PET-OMat) chose its cut.", "The remaining notes are on the crystal's structure and ground state.", "The gap in r²SCAN is typically 20 to 30% too narrow, by our tests."], "caution": "Some of these results are doubtful; see the notes after them.", "values": {"mean_surface_energy_J_per_m2": null, "ionisation_energy_eV": null, "electron_affinity_eV": null}, "structure": {"cell": {"a": 8.794}, "sites": [["Ca", "8c", 0.1538, 0.1538, 0.1538], ["Al", "12d", 0.25, 0.5, 0], ["O", "2a", 0, 0, 0], ["O", "24g", 0.1396, 0.1396, 0.41]], "relaxed_in": "r²SCAN", "starting_structure": "a calculated one from the Materials Project", "slab": {"atoms": 115, "thickness_A": 18.0, "surface_cell": {"a": 7.62, "b": 12.44, "gamma": 90.0}}}, "ground_state": {"method": "r²SCAN", "program": "dft", "energy_above_hull_meV_per_atom": 38, "magnetic_order": "none"}, "notes_on_the_results": {"notes": ["As cut, the slab has an electric field inside, from a polar cut or from charge that passes between its sides, and it wasn't relaxed. Another termination of this face needn't have one. Such a field tilts a slab's levels, and makes its energy depend on its thickness. So its figures are unreliable, and none is given as a value.", "The remaining notes are on the crystal's structure and ground state.", "Learned potentials relaxed some other structures of this formula and put them higher, and DFT didn't calculate them, so one may still be lower."], "on_the_method": {"known_error": "None applies, since it gives no value."}}, "run_times": {"this_property": ["The learned potential PET-OMat, first guess at the structure, which DFT may not use (23 atoms): 9 s on 4 vCPUs (AMD EPYC).", "The learned potential PET-OMat, screening and relaxations of candidate slabs, 6 runs: from 1.8 min (at most 128 atoms, 1 face) to 5.8 min (at most 128 atoms, 7 faces) on 16 vCPUs (AMD EPYC), summing to 22 min.", "r²SCAN single point, 19 runs: from 13 s (23 atoms, 66 k-points) to 35 min (184 atoms, 6 k-points, cell with vacuum) on 16 vCPUs, summing to 1.8 h.", "r²SCAN single point (184 atoms, 24 k-points, cell with vacuum): 56 min on 32 vCPUs (Intel Xeon).", "r²SCAN single point, 4 runs (23 atoms): from 7 s (54 k-points) to 19 s (42 k-points) on 4 vCPUs, summing to 51 s.", "r²SCAN relaxation in a fixed cell, 2 runs (4 k-points, cell with vacuum): 6.9 min (69 atoms, 22 steps) and 10 min (115 atoms, 9 steps) on 16 vCPUs.", "r²SCAN single point with band energies (115 atoms, 9 k-points, bands at 16 k-points, cell with vacuum): 14 min on 16 vCPUs (Intel Xeon).", "r²SCAN single point with band energies (23 atoms, 3×3×3 k-mesh, bands at 1 k-point): 7 s on 4 vCPUs (AMD EPYC).", "HSE06 single point with band energies (23 atoms, 3×3×3 k-mesh, bands at 1 k-point): 33 s on 16 vCPUs (AMD EPYC).", "Together these used 73 vCPU-hours.", "These runs were for 7 cuts of its faces together."]}}